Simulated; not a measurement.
{"material": "amorphous SiO₂/largely crystalline HfO₂ with an oxide layer of 75% V and 25% W", "family": "dipole layers between amorphous silica and largely crystalline hafnia", "design": {"dopant": "W", "codopant": "V", "share": 75}, "added_cations_1e14_per_cm2": {"V": 5.44, "W": 1.81}, "method": "Learned potentials made this structure. NEP89 quenched the two films, and PET-MAD relaxed them, and then, with every mass set to 25 u, melted the middle of the stack at 5000 K, held it at 3200 K for 4.5 ps, cooled it to 1400 K in 9 ps and then to 100 K, and relaxed it. r²SCAN at 500 eV (PAW, Γ point, dipole correction) then relaxed it for up to 12 steps, towards 0.12 eV/Å. Atoms tagged 0 stayed where the potentials put them, and those tagged 2 moved as one body. The undoped stacks' and crystalline oxides' values were calculated beforehand in the DFT code, with the same PAW files. A threshold shift is the vacuum step of a blank, which is the same stack with a layer of HfO₂, less this stack's.", "check_against_measurements": "This method missed its check: for six elements, differences between mean shifts were 0.32 V off, where 0.25 was allowed and predicting no change gives 0.44. That supports a large change's direction, and not its size. The other quantities are unchecked. No measured shift was compared for V. No measured shift was compared for W.", "limits": "There is no silicon channel, gate metal or fixed charge, and the layer was put at the interface by hand. The potentials have no explicit long-range electrostatics. PET-MAD's energies favour large dipoles more than r²SCAN's do, so it probably exaggerates differences between layers. The slab's free faces can set its gap. The melt's height is fixed by an assumed volume for each oxide, which the added thickness mostly repeats.", "note": "This is one small glass. Its step scatters from glass to glass by 0.6 to 1.2 V, depending on the layer, so only the mean of many is a prediction. A state's shares are as the DFT code divides it among the atoms, and another division would give other shares.", "zero_of_the_shifts": "The blank only adds HfO₂ to HfO₂, which should shift nothing, yet its vacuum step lies 0.26 ± 0.05 V from that of the stack with no layer, for an unknown cause. So the zero of these shifts is unsure by about that much, and those from the blank were mostly more negative than the measured ones. This layer's mean shift is negative from the blank and positive from the stack with no layer, so the calculation doesn't show which way it moves a threshold.", "threshold_shift_of_all_cells_V": {"mean": -0.19, "standard_error": 0.072, "cells": 119, "mean_from_the_stack_with_no_layer": 0.081}, "r2SCAN": {"vacuum_step_hafnia_less_silica_eV": -1.413, "slab_gap_eV": 1.804, "highest_filled_state_shares": {"O": 0.94, "Si": 0.0, "Hf": 0.06, "W": 0.0, "V": 0.0}, "lowest_empty_state_shares": {"O": 0.25, "Si": 0.0, "Hf": 0.02, "W": 0.0, "V": 0.73}, "threshold_shift_V": -0.448, "largest_force_left_eV_per_angstrom": 0.095, "dopants": {"V": {"effective_coordination_number": 3.84, "oxygen_bond_angstrom": 1.717, "share_of_its_oxygens_on_Si": 0.1, "share_of_its_oxygens_on_Hf": 0.5}, "W": {"effective_coordination_number": 4.63, "oxygen_bond_angstrom": 1.861, "share_of_its_oxygens_on_Si": 0.0, "share_of_its_oxygens_on_Hf": 0.91}}, "Si_O_Si_bridges": 47, "oxygens_on_one_Si": 2, "O_O_bonds": 0}, "structure_from_the_learned_potentials": {"cell_angstrom": [10.5, 10.5, 30.0], "elements": "O O O O Si O Si O O O O O Si O O Si Si Si O Si Si O O O Si O Si O O Si O O O Si O O O O O Si Si O O Si O O O O O Si Si O O O O O O Si Si O Si O O O Si Si O O Si O O Si O Hf Hf O O O O O O O O O O O O Hf O O Hf Hf O O O Hf Hf O O Hf O Hf Hf O Hf Hf Hf Hf O O Hf O Hf O O O O O O O O O O Hf O O O O Hf Hf Hf Hf O O O O Hf O Hf O O Hf O O O O W O O O O V O O O O O O O O V V O V V O O O O O O W V", "tags": "01001111001000010100011011110001001000001110110010001011111100011010110121211222221112211222122211121112112111222212111121112122211212222221211111111111111111111111111111111", "positions_angstrom": [[7.958, 3.794, 7.581], [6.33, 8.536, 9.932], [5.118, 6.359, 5.281], [9.864, 5.05, 6.03], [2.877, 9.666, 9.57], [0.878, 2.862, 9.737], [3.133, 4.467, 10.83], [6.285, 10.216, 11.894], [9.252, 0.925, 7.733], [0.346, 1.408, 5.6], [4.632, 4.653, 11.361], [6.62, 9.999, 7.595], [1.799, 3.466, 8.544], [5.679, 4.941, 7.37], [5.818, 0.955, 5.422], [9.346, 7.432, 12.018], [1.825, 1.175, 6.277], [6.803, 8.723, 11.494], [1.164, 7.209, 6.488], [4.845, 2.131, 5.973], [5.746, 4.946, 5.737], [6.455, 3.862, 9.641], [6.152, 2.336, 11.609], [1.703, 10.051, 6.283], [1.676, 1.961, 10.849], [0.474, 7.531, 12.232], [7.07, 6.181, 13.085], [6.976, 4.835, 12.183], [5.318, 7.782, 7.611], [0.31, 5.913, 7.062], [3.46, 8.271, 5.936], [2.634, 3.085, 11.557], [8.858, 8.914, 8.762], [5.643, 9.071, 8.544], [2.744, 8.575, 10.832], [2.117, 8.838, 8.362], [7.311, 4.863, 5.273], [4.976, 3.59, 5.221], [1.847, 2.175, 7.565], [2.095, 8.552, 6.763], [9.616, 7.558, 9.291], [9.614, 0.466, 16.186], [7.562, 0.728, 9.81], [9.296, 1.217, 6.103], [7.634, 7.741, 20.875], [3.156, 4.037, 9.243], [4.357, 10.012, 8.862], [9.771, 6.56, 8.088], [8.93, 6.792, 10.557], [6.4, 3.652, 8.054], [5.002, 7.804, 6.011], [8.697, 2.614, 5.527], [8.647, 6.591, 13.193], [8.28, 0.032, 5.554], [9.967, 0.073, 10.38], [8.466, 1.256, 12.2], [2.3, 5.882, 11.064], [8.9, 0.05, 9.106], [7.088, 1.042, 11.366], [9.105, 3.887, 17.843], [6.719, 10.214, 5.958], [3.318, 1.574, 5.699], [5.481, 2.404, 7.483], [0.676, 1.536, 12.011], [9.904, 0.547, 11.981], [8.514, 4.124, 6.085], [2.376, 0.634, 10.134], [6.064, 8.851, 5.333], [6.068, 3.917, 11.206], [8.438, 8.82, 11.84], [1.253, 4.799, 7.795], [1.61, 7.38, 11.016], [6.256, 2.415, 22.955], [8.689, 9.464, 20.643], [7.72, 2.413, 24.348], [0.84, 6.97, 16.911], [2.291, 4.41, 21.018], [1.003, 5.916, 22.958], [1.003, 9.42, 22.955], [1.006, 2.419, 22.965], [8.978, 9.429, 22.758], [3.767, 7.669, 24.714], [10.126, 7.586, 21.11], [10.139, 0.692, 21.132], [9.585, 3.907, 13.17], [6.573, 4.161, 24.777], [3.73, 9.43, 22.759], [3.538, 9.407, 20.658], [4.875, 5.986, 19.238], [3.765, 4.167, 24.725], [5.143, 7.664, 23.249], [7.725, 5.912, 24.347], [9.949, 4.104, 21.093], [1.328, 7.668, 24.767], [8.981, 2.416, 22.766], [5.137, 0.666, 23.247], [6.076, 4.294, 19.331], [2.297, 7.727, 20.945], [8.469, 2.858, 15.469], [10.387, 0.668, 23.25], [7.564, 0.629, 20.734], [6.16, 7.579, 19.497], [5.972, 0.545, 19.265], [6.578, 7.663, 24.773], [3.455, 5.964, 20.686], [3.079, 10.24, 17.219], [7.725, 9.417, 24.344], [3.147, 2.719, 20.696], [8.504, 6.101, 16.613], [4.874, 0.63, 21.002], [2.475, 5.916, 24.344], [6.252, 9.415, 22.959], [2.474, 2.417, 24.352], [9.013, 4.167, 24.721], [10.078, 6.136, 18.96], [1.321, 0.666, 24.776], [1.356, 2.437, 19.689], [1.193, 4.236, 17.758], [2.145, 9.452, 19.014], [2.97, 2.554, 16.365], [9.012, 0.665, 24.722], [7.364, 5.899, 19.184], [4.857, 4.09, 21.06], [8.81, 5.781, 20.648], [6.57, 0.666, 24.773], [6.286, 4.632, 17.116], [3.763, 0.668, 24.721], [1.324, 4.17, 24.779], [10.39, 7.668, 23.245], [8.717, 2.431, 20.643], [8.472, 1.893, 17.247], [10.389, 4.165, 23.253], [3.208, 8.16, 16.857], [8.98, 5.918, 22.761], [9.017, 7.67, 24.714], [3.732, 5.913, 22.761], [2.474, 9.42, 24.342], [3.73, 2.42, 22.767], [5.137, 4.162, 23.252], [7.5, 4.077, 20.803], [6.254, 5.911, 22.962], [0.828, 7.749, 19.511], [4.878, 7.686, 21.158], [6.53, 5.957, 14.61], [2.301, 0.602, 20.821], [9.597, 1.562, 18.907], [6.498, 9.327, 16.66], [7.256, 9.311, 18.771], [4.268, 0.94, 18.241], [3.295, 5.266, 16.462], [6.998, 2.406, 18.897], [10.158, 5.078, 17.403], [1.783, 10.254, 15.463], [0.639, 7.68, 9.779], [10.192, 9.462, 19.265], [10.438, 4.818, 15.638], [3.89, 3.498, 18.795], [0.574, 2.097, 14.691], [10.224, 10.237, 13.404], [1.364, 0.825, 17.726], [2.871, 3.782, 17.366], [6.888, 5.985, 16.358], [4.901, 9.784, 16.059], [9.878, 3.464, 14.651], [0.314, 0.417, 14.966], [6.19, 7.488, 17.205], [7.476, 9.029, 15.311], [4.815, 9.159, 19.089], [6.288, 7.442, 12.361], [2.389, 6.455, 18.859], [6.929, 0.605, 17.134], [0.905, 0.699, 19.465], [2.468, 6.703, 17.139]]}, "structure_after_r2SCAN": {"cell_angstrom": [10.5, 10.5, 30.0], "elements": "O O O O Si O Si O O O O O Si O O Si Si Si O Si Si O O O Si O Si O O Si O O O Si O O O O O Si Si O O Si O O O O O Si Si O O O O O O Si Si O Si O O O Si Si O O Si O O Si O Hf Hf O O O O O O O O O O O O Hf O O Hf Hf O O O Hf Hf O O Hf O Hf Hf O Hf Hf Hf Hf O O Hf O Hf O O O O O O O O O O Hf O O O O Hf Hf Hf Hf O O O O Hf O Hf O O Hf O O O O W O O O O V O O O O O O O O V V O V V O O O O O O W V", "tags": "01001111001000010100011011110001001000001110110010001011111100011010110121211222221112211222122211121112112111222212111121112122211212222221211111111111111111111111111111111", "positions_angstrom": [[7.958, 3.794, 7.581], [6.334, 8.534, 9.917], [5.118, 6.359, 5.281], [9.864, 5.05, 6.03], [2.881, 9.661, 9.566], [0.879, 2.864, 9.732], [3.136, 4.456, 10.829], [6.29, 10.198, 11.896], [9.252, 0.925, 7.733], [0.346, 1.408, 5.6], [4.637, 4.622, 11.36], [6.62, 9.999, 7.595], [1.799, 3.466, 8.544], [5.679, 4.941, 7.37], [5.818, 0.955, 5.422], [9.348, 7.409, 12.001], [1.825, 1.175, 6.277], [6.805, 8.712, 11.473], [1.164, 7.209, 6.488], [4.845, 2.131, 5.973], [5.746, 4.946, 5.737], [6.441, 3.815, 9.632], [6.156, 2.313, 11.623], [1.703, 10.051, 6.283], [1.682, 1.954, 10.831], [0.475, 7.494, 12.219], [7.062, 6.148, 12.989], [7.019, 4.818, 12.081], [5.318, 7.782, 7.611], [0.31, 5.913, 7.062], [3.46, 8.271, 5.936], [2.632, 3.076, 11.55], [8.858, 8.914, 8.762], [5.643, 9.071, 8.544], [2.748, 8.566, 10.822], [2.117, 8.838, 8.362], [7.311, 4.863, 5.273], [4.976, 3.59, 5.221], [1.847, 2.175, 7.565], [2.095, 8.552, 6.763], [9.615, 7.558, 9.287], [9.509, 0.277, 15.95], [7.551, 0.712, 9.806], [9.296, 1.217, 6.103], [7.5, 7.558, 20.526], [3.161, 4.023, 9.243], [4.357, 10.012, 8.862], [9.771, 6.56, 8.088], [8.946, 6.765, 10.542], [6.4, 3.652, 8.054], [5.002, 7.804, 6.011], [8.697, 2.614, 5.527], [8.628, 6.566, 13.165], [8.28, 0.032, 5.554], [9.977, 0.068, 10.312], [8.479, 1.217, 12.176], [2.31, 5.873, 11.049], [8.877, 0.044, 9.078], [7.089, 1.022, 11.364], [9.061, 3.684, 17.545], [6.719, 10.214, 5.958], [3.318, 1.574, 5.699], [5.481, 2.404, 7.483], [0.668, 1.513, 11.965], [9.908, 0.517, 11.892], [8.514, 4.124, 6.085], [2.382, 0.628, 10.12], [6.064, 8.851, 5.333], [6.065, 3.881, 11.187], [8.437, 8.793, 11.8], [1.253, 4.799, 7.795], [1.613, 7.369, 11.006], [6.101, 2.217, 22.586], [8.573, 9.275, 20.278], [7.565, 2.215, 23.978], [0.724, 6.764, 16.575], [2.17, 4.215, 20.66], [0.848, 5.718, 22.589], [0.848, 9.222, 22.586], [0.85, 2.221, 22.595], [8.823, 9.231, 22.388], [3.612, 7.471, 24.345], [9.992, 7.402, 20.722], [9.995, 0.504, 20.771], [9.588, 3.789, 12.853], [6.418, 3.963, 24.408], [3.575, 9.232, 22.389], [3.418, 9.206, 20.288], [4.775, 5.78, 18.903], [3.61, 3.969, 24.355], [4.988, 7.466, 22.879], [7.57, 5.714, 23.977], [9.818, 3.911, 20.722], [1.173, 7.47, 24.398], [8.826, 2.218, 22.396], [4.982, 0.468, 22.878], [5.961, 4.09, 19.001], [2.158, 7.533, 20.582], [8.361, 2.711, 15.113], [10.232, 0.471, 22.88], [7.426, 0.43, 20.406], [6.044, 7.382, 19.156], [5.881, 0.361, 18.939], [6.423, 7.466, 24.404], [3.316, 5.768, 20.318], [3.045, 10.031, 16.909], [7.57, 9.219, 23.974], [3.007, 2.518, 20.337], [8.452, 5.892, 16.348], [4.729, 0.431, 20.64], [2.32, 5.718, 23.974], [6.097, 9.217, 22.589], [2.319, 2.219, 23.983], [8.858, 3.97, 24.352], [10.002, 5.923, 18.623], [1.166, 0.468, 24.407], [1.18, 2.267, 19.372], [1.152, 4.027, 17.35], [2.045, 9.244, 18.636], [2.987, 2.351, 15.974], [8.857, 0.467, 24.353], [7.258, 5.708, 18.819], [4.719, 3.86, 20.698], [8.699, 5.584, 20.284], [6.415, 0.468, 24.404], [6.222, 4.35, 16.824], [3.608, 0.471, 24.351], [1.169, 3.972, 24.41], [10.235, 7.471, 22.876], [8.59, 2.243, 20.283], [8.342, 1.732, 16.891], [10.234, 3.967, 22.884], [3.12, 7.939, 16.502], [8.825, 5.72, 22.392], [8.862, 7.472, 24.345], [3.577, 5.716, 22.392], [2.319, 9.222, 23.973], [3.575, 2.223, 22.397], [4.982, 3.964, 22.883], [7.372, 3.893, 20.461], [6.099, 5.714, 22.593], [0.722, 7.566, 19.132], [4.732, 7.504, 20.782], [6.435, 5.835, 14.458], [2.151, 0.386, 20.452], [9.455, 1.348, 18.542], [6.427, 9.141, 16.34], [7.168, 9.126, 18.425], [4.157, 0.773, 17.947], [3.259, 5.092, 16.094], [6.905, 2.211, 18.569], [10.112, 4.878, 17.088], [1.746, 10.059, 15.211], [0.641, 7.681, 9.773], [10.096, 9.282, 18.903], [10.329, 4.668, 15.296], [3.773, 3.298, 18.434], [0.527, 1.962, 14.532], [10.235, 10.121, 13.245], [1.319, 0.698, 17.393], [2.844, 3.586, 16.962], [6.83, 5.765, 16.171], [4.826, 9.575, 15.724], [9.801, 3.31, 14.34], [0.281, 0.287, 14.801], [6.116, 7.3, 16.905], [7.415, 8.858, 14.994], [4.712, 8.973, 18.704], [6.276, 7.419, 12.308], [2.296, 6.266, 18.489], [6.808, 0.424, 16.8], [0.787, 0.525, 19.094], [2.364, 6.494, 16.762]]}, "run_times": ["melt and quench of 2 cells with the learned potential PET-MAD, 64 runs (173 atoms): 3,516 to 6,441 s each on 4 vCPUs (AMD EPYC).", "r²SCAN relaxation, 128 runs (173 atoms): 107 to 1,546 s each on 16 vCPUs (AMD EPYC, Intel Xeon).", "HSE06 single point, 4 runs (173 atoms): 647 to 3,188 s each on 16 vCPUs (AMD EPYC, Intel Xeon)."]}